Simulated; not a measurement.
{"series": "Responses to fields and strains: Hf0.5Zr0.5O2 with 2 X on cation sites, in a cell of 32 formula units, as a (111) film at +3% strain", "what_changes": "the element X", "about": "These values are gathered from the members' own records, and the series may have further members that aren't given here. A pair of members is compared in the methods that have both. The methods disagree on it if two put it in opposite orders, each by more than any stated margin, and it's otherwise too close to tell if one is within that margin. Signs are counted likewise. A percentage is null where the mean size is within the margin. Agreement between methods doesn't show that they're right.", "quantities": [{"quantity": "the polar phase's static permittivity normal to the film", "methods_and_checks": ["DFT, for one domain at 0 K, from structures that the learned potential PET-MAD proposed. Each functional has its own relaxations. Against measurements, the static permittivity of stress-free cells in r²SCAN+rVV10 had errors of −31 to +145% (8 values) in HfO2 and its alloys and −11 to +27% (6 values) in ZrO2 and its alloys."], "members": [{"member": "Si", "note": "No value in r²SCAN+rVV10. It distorted past our own limits for counting it as that phase, or changed its variant."}, {"member": "Ge", "note": "No value in r²SCAN+rVV10. It distorted past our own limits for counting it as that phase, or changed its variant."}, {"member": "Ce", "r²SCAN+rVV10": 27.8, "r²SCAN": 30.0, "PBEsol": 29.6, "LDA": 27.4}, {"member": "Ti", "note": "Its own record lists a doubt. The polar phase's ions don't respond linearly to fields of ±1 MV/cm in r²SCAN+rVV10, so its linear values may hold only for much smaller ones. The polar phase's ions don't respond linearly to strains of ±0.5% in r²SCAN+rVV10, so its linear values may hold only for much smaller ones.", "r²SCAN+rVV10": 35.9, "LDA": 30.8}], "agreement": {"margin": 0.3, "all methods": {"on_each_member's_sign": {"agree": 2, "disagree": 0}, "on_each_pair's_order": {"agree": 1, "disagree": 0}}, "LDA against r²SCAN+rVV10": {"on_each_member's_sign": {"agree": 2, "disagree": 0}, "on_each_pair's_order": {"agree": 1, "disagree": 0}, "mean_difference": -2.75, "mean_absolute_difference_as_percent_of_the_mean_size": 8.6, "mean_absolute_difference_in_changes_between_members_as_percent_of_their_mean_size": 58.0}}}, {"quantity": "the polar phase's e33, in C/m²", "methods_and_checks": ["DFT, for one domain at 0 K, from structures that the learned potential PET-MAD proposed. Each functional has its own relaxations. Signs are for an axis along the polarisation, as counted from the fluorite structure. This quantity wasn't checked against measurements in HfO2 or ZrO2."], "members": [{"member": "Si", "note": "No value in r²SCAN+rVV10. It distorted past our own limits for counting it as that phase, or changed its variant."}, {"member": "Ge", "note": "No value in r²SCAN+rVV10. It distorted past our own limits for counting it as that phase, or changed its variant."}, {"member": "Ce", "r²SCAN+rVV10": -1.94, "r²SCAN": -2.47, "PBEsol": -1.87, "LDA": -1.69}, {"member": "Ti", "note": "Its own record lists a doubt. The polar phase's ions don't respond linearly to fields of ±1 MV/cm in r²SCAN+rVV10, so its linear values may hold only for much smaller ones. The polar phase's ions don't respond linearly to strains of ±0.5% in r²SCAN+rVV10, so its linear values may hold only for much smaller ones.", "r²SCAN+rVV10": -4.78, "LDA": -2.36}], "agreement": {"margin": 0.015, "all methods": {"on_each_member's_sign": {"agree": 2, "disagree": 0}, "on_each_pair's_order": {"agree": 1, "disagree": 0}}, "LDA against r²SCAN+rVV10": {"on_each_member's_sign": {"agree": 2, "disagree": 0}, "on_each_pair's_order": {"agree": 1, "disagree": 0}, "mean_difference": 1.34, "mean_absolute_difference_as_percent_of_the_mean_size": 39.7, "mean_absolute_difference_in_changes_between_members_as_percent_of_their_mean_size": 76.4}}}, {"quantity": "the polar phase's d33 with its plane clamped, in pm/V", "methods_and_checks": ["DFT, for one domain at 0 K, from structures that the learned potential PET-MAD proposed. Each functional has its own relaxations. Signs are for an axis along the polarisation, as counted from the fluorite structure. This quantity wasn't checked against measurements in HfO2 or ZrO2."], "members": [{"member": "Si", "note": "No value in r²SCAN+rVV10. It distorted past our own limits for counting it as that phase, or changed its variant."}, {"member": "Ge", "note": "No value in r²SCAN+rVV10. It distorted past our own limits for counting it as that phase, or changed its variant."}, {"member": "Ce", "r²SCAN+rVV10": -0.57, "r²SCAN": -0.72, "PBEsol": 0.04, "LDA": 0.47}, {"member": "Ti", "note": "Its own record lists a doubt. The polar phase's softest strain has a modulus of 33 GPa in r²SCAN+rVV10 and 81 GPa in LDA, so the constants d that involve it are uncertain. The polar phase's ions don't respond linearly to fields of ±1 MV/cm in r²SCAN+rVV10, so its linear values may hold only for much smaller ones. The polar phase's ions don't respond linearly to strains of ±0.5% in r²SCAN+rVV10, so its linear values may hold only for much smaller ones.", "r²SCAN+rVV10": 8.25, "LDA": 2.67}], "agreement": {"margin": 0.05, "all methods": {"on_each_member's_sign": {"agree": 1, "disagree": 1}, "on_each_pair's_order": {"agree": 1, "disagree": 0}}, "LDA against r²SCAN+rVV10": {"on_each_member's_sign": {"agree": 1, "disagree": 1}, "on_each_pair's_order": {"agree": 1, "disagree": 0}, "mean_difference": -2.27, "mean_absolute_difference_as_percent_of_the_mean_size": 75.1, "mean_absolute_difference_in_changes_between_members_as_percent_of_their_mean_size": 75.1}}}, {"quantity": "the tetragonal phase's static permittivity normal to the film, with its fourfold axis at about 55° to the film's normal", "methods_and_checks": ["DFT, for one domain at 0 K, from structures that the learned potential PET-MAD proposed. Each functional has its own relaxations. Against measurements, the static permittivity of stress-free cells in r²SCAN+rVV10 had errors of −31 to +145% (8 values) in HfO2 and its alloys and −11 to +27% (6 values) in ZrO2 and its alloys."], "members": [{"member": "Si", "note": "In every method the tetragonal cell has distorted with the cell's own period, and only 23 to 27% of the Hf and Zr that could have eight bonds keep them. That can halve its permittivity.", "r²SCAN+rVV10": 22.4, "r²SCAN": 22.8, "PBEsol": 23.5, "LDA": 22.2}, {"member": "Ge", "note": "In every method the tetragonal cell has distorted with the cell's own period, and only 30 to 33% of the Hf and Zr that could have eight bonds keep them. That can halve its permittivity.", "r²SCAN+rVV10": 25.0, "r²SCAN": 25.7, "PBEsol": 27.6, "LDA": 26.8}, {"member": "Ce", "note": "In every method the tetragonal cell has distorted with the cell's own period, and only 7% of the Hf and Zr that could have eight bonds keep them. That can halve its permittivity.", "r²SCAN+rVV10": 24.4, "r²SCAN": 25.3, "PBEsol": 25.9, "LDA": 24.2}, {"member": "Ti", "note": "In every method the tetragonal cell has distorted with the cell's own period, and only 23 to 50% of the Hf and Zr that could have eight bonds keep them. That can halve its permittivity.", "r²SCAN+rVV10": 27.9, "r²SCAN": 29.2, "PBEsol": 28.6, "LDA": 26.2}], "agreement": {"margin": 0.3, "all methods": {"on_each_member's_sign": {"agree": 4, "disagree": 0}, "on_each_pair's_order": {"agree": 5, "disagree": 1}}, "r²SCAN against r²SCAN+rVV10": {"on_each_member's_sign": {"agree": 4, "disagree": 0}, "on_each_pair's_order": {"agree": 6, "disagree": 0}, "mean_difference": 0.825, "mean_absolute_difference_as_percent_of_the_mean_size": 3.3, "mean_absolute_difference_in_changes_between_members_as_percent_of_their_mean_size": 17.0}, "PBEsol against r²SCAN+rVV10": {"on_each_member's_sign": {"agree": 4, "disagree": 0}, "on_each_pair's_order": {"agree": 6, "disagree": 0}, "mean_difference": 1.48, "mean_absolute_difference_as_percent_of_the_mean_size": 5.9, "mean_absolute_difference_in_changes_between_members_as_percent_of_their_mean_size": 35.7}, "LDA against r²SCAN+rVV10": {"on_each_member's_sign": {"agree": 4, "disagree": 0}, "on_each_pair's_order": {"agree": 5, "disagree": 1}, "mean_difference": -0.075, "mean_absolute_difference_as_percent_of_the_mean_size": 3.9, "mean_absolute_difference_in_changes_between_members_as_percent_of_their_mean_size": 61.4}}}, {"quantity": "the monoclinic phase's static permittivity normal to the film, with its long axis (when stress-free) at about 55° to the film's normal, its twofold axis at about 55° to the film's normal and the normal within its obtuse angle", "methods_and_checks": ["DFT, for one domain at 0 K, from structures that the learned potential PET-MAD proposed. Each functional has its own relaxations. Against measurements, the static permittivity of stress-free cells in r²SCAN+rVV10 had errors of −31 to +145% (8 values) in HfO2 and its alloys and −11 to +27% (6 values) in ZrO2 and its alloys."], "members": [{"member": "Si", "r²SCAN+rVV10": 19.7, "r²SCAN": 19.6, "PBEsol": 20.6, "LDA": 19.6}, {"member": "Ge", "r²SCAN+rVV10": 19.8, "r²SCAN": 20.1, "PBEsol": 20.7, "LDA": 19.7}, {"member": "Ce", "r²SCAN+rVV10": 21.3, "r²SCAN": 21.7, "PBEsol": 22.2, "LDA": 21.0}, {"member": "Ti", "r²SCAN+rVV10": 21.8, "r²SCAN": 22.2, "PBEsol": 22.7, "LDA": 21.4}], "agreement": {"margin": 0.2, "all methods": {"on_each_member's_sign": {"agree": 4, "disagree": 0}, "on_each_pair's_order": {"agree": 5, "disagree": 0, "too_close_to_tell": 1}}, "r²SCAN against r²SCAN+rVV10": {"on_each_member's_sign": {"agree": 4, "disagree": 0}, "on_each_pair's_order": {"agree": 5, "disagree": 0, "too_close_to_tell": 1}, "mean_difference": 0.25, "mean_absolute_difference_as_percent_of_the_mean_size": 1.5, "mean_absolute_difference_in_changes_between_members_as_percent_of_their_mean_size": 20.5}, "PBEsol against r²SCAN+rVV10": {"on_each_member's_sign": {"agree": 4, "disagree": 0}, "on_each_pair's_order": {"agree": 5, "disagree": 0, "too_close_to_tell": 1}, "mean_difference": 0.9, "mean_absolute_difference_as_percent_of_the_mean_size": 4.4, "mean_absolute_difference_in_changes_between_members_as_percent_of_their_mean_size": 0.0}, "LDA against r²SCAN+rVV10": {"on_each_member's_sign": {"agree": 4, "disagree": 0}, "on_each_pair's_order": {"agree": 5, "disagree": 0, "too_close_to_tell": 1}, "mean_difference": -0.225, "mean_absolute_difference_as_percent_of_the_mean_size": 1.1, "mean_absolute_difference_in_changes_between_members_as_percent_of_their_mean_size": 14.1}}}]}